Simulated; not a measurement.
{"formula": "LaGa", "space_group": "Cmcm", "property": "electric field gradients and quadrupole couplings", "method": {"name": "r²SCAN", "program": "dft", "known_error": "In our tests on 74 crystals, none a known magnet or with a U, 83 quadrupole couplings lay typically 10% from the measured ones, but small ones can be far off, and in four salts with nearly degenerate d orbitals Fe's Mössbauer splittings were mostly 1.6 to 3 times too large."}, "notes": ["The gradients are for atoms at rest. Vzz is the tensor's principal value of largest size. A coupling is the size of eQVzz/h, for the isotope's tabulated quadrupole moment Q (Stone, IAEA, INDC(NDS)-0833, 2021).", "The gradients are those of the magnetic state, whose order, uneven filling of the orbitals or slight distortion can give a site a gradient or an asymmetry that the structure's symmetry forbids. Where it makes a site's atoms differ, the largest is given. An NQR line leaves out the hyperfine field of that order, which would split it."], "caution": "Some of these results are doubtful; see the notes after them.", "structure": {"cell": {"a": 4.599, "b": 11.482, "c": 4.249}, "sites": [["La", "4c", 0, 0.1389, 0.25], ["Ga", "4c", 0, 0.4328, 0.25]], "relaxed_in": "r²SCAN", "starting_structure": "a calculated one from the Materials Project"}, "values": {"sites": {"La": {"Vzz_1e21_V_per_m2": -1.62, "asymmetry": 0.85, "isotope": "139La", "quadrupole_coupling_size_MHz": 8.07, "highest_NQR_line_MHz": 1.6}, "Ga": {"Vzz_1e21_V_per_m2": -2.66, "asymmetry": 0.8, "Vzz_axis": "along a", "isotope": "69Ga", "quadrupole_coupling_size_MHz": 11.0, "highest_NQR_line_MHz": 6.06}}}, "ground_state": {"method": "r²SCAN", "program": "dft", "energy_above_hull_meV_per_atom": 0, "magnetic_order": "ferromagnetic", "kind_of_order_is_decided_in_this_method": false}, "notes_on_the_results": {"notes": ["By Löwdin's projections, Ga's p orbital along the axis of Vzz holds 0.85 electrons, and the two across it 0.77 each on average. These counts move charge from anions to cations, so they compare only between sites with like neighbours, and to about 0.03 electron. So small an imbalance says little about the gradient.", "At La, a coarser mesh of k-points may change the gradient by up to a quarter, or by 0.04 × 10²¹ V/m² where it is small.", "Where the asymmetry is near 1, Vzz's sign and axis say little.", "The remaining notes are on the crystal's structure and ground state.", "Learned potentials relaxed some other structures of this formula and put them higher, and DFT didn't calculate them, so one may still be lower.", "DFT often gives a metal weak moments that the real one lacks, so this one's may not be real."]}, "run_times": {"this_property": ["r²SCAN single point with electric field gradients, 2 runs (4 atoms, spin-polarised): 29 s (3,600 k-points) and 66 s (9,000 k-points) on 16 vCPUs (AMD EPYC).", "r²SCAN single point (4 atoms, 1,760 k-points, spin-polarised): 49 s on 16 vCPUs (AMD EPYC).", "Together these used 38 vCPU-minutes."]}}